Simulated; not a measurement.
{"formula": "TiMnIrZn", "space_group": "F-43m", "property": "relaxed structure and formation energy", "method": {"name": "r²SCAN", "program": "dft", "known_error": "On magnetic metals in our tests, it missed measured formation enthalpies by 0.08 eV per atom and volumes by 2% on average. Its competing phases and elements may have used any of our builds. Put on one zero, their energies agreed within 0.13 meV per atom in nine of ten, but about one magnetic run in fifty ended in another state."}, "notes": ["A learned potential took the relaxation's first steps, and DFT finished it. No distortion of lower symmetry was looked for, except any that an order of spins or orbitals brings, so the crystal may be unstable against one.", "The values with spin–orbit coupling rest on a further run, with no atom moved and the spins started along c. All the others leave it out.", "The hull is built from a list of measured and predicted phases of these elements, in the same method. Most of those were relaxed by a learned potential and then loosely by DFT, which in a few left the potential's cell as it was.", "In our tests the cohesive energies of 22 transition metals missed by 0.4 eV per atom on average, and a compound carries its elements' errors in proportion.", "The states at the Fermi level are averaged over about 0.1 eV.", "Our list of phases has no other structure of this formula, so none was compared.", "r²SCAN can give a metal moments that are too large, or that the real one lacks, and can choose the wrong order."], "structure": {"cell": {"a": 6.123}, "sites": [["Ti", "4a", 0, 0, 0], ["Mn", "4c", 0.25, 0.25, 0.25], ["Ir", "4d", 0.75, 0.75, 0.75], ["Zn", "4b", 0.5, 0.5, 0.5]], "relaxed_in": "r²SCAN", "before_relaxation": {"source": "a calculated one from the Open Quantum Materials Database", "space_group": "F-43m", "cell": {"a": 6.058}, "sites": [["Ti", "4a", 0, 0, 0], ["Mn", "4c", 0.25, 0.25, 0.25], ["Ir", "4d", 0.75, 0.75, 0.75], ["Zn", "4b", 0.5, 0.5, 0.5]]}}, "values": {"formation_energy_eV_per_atom": -0.518, "energy_above_hull_meV_per_atom": 29, "cohesive_energy_eV_per_atom": 4.64, "band_gap_eV": 0.0, "states_at_fermi_level_per_eV_per_atom": 0.59, "unenhanced_sommerfeld_coefficient_mJ_per_K2_per_mol_of_atoms": 1.38, "density_g_per_cm3": 10.43, "volume_Å3_per_atom": 14.35, "magnetic_order": "ferromagnetic", "kind_of_order_is_decided_in_this_method": true, "net_moment_μB_per_formula_unit": 3.73, "formation_energy_with_spin_orbit_eV_per_atom": -0.512, "band_gap_with_spin_orbit_eV": 0.0, "states_at_fermi_level_with_spin_orbit_per_eV_per_atom": 0.59, "dimensions_of_bonding": 3, "is_polar": false, "nearest_neighbours_Å": {"Mn–Zn": 2.65, "Ti–Ir": 2.65, "Ti–Mn": 2.65}, "neighbours": {"Ti": "4 Mn at 2.65 Å, 4 Ir at 2.65 Å and 6 Zn at 3.06 Å", "Mn": "4 Zn at 2.65 Å, 4 Ti at 2.65 Å and 6 Ir at 3.06 Å", "Ir": "4 Ti at 2.65 Å, 4 Zn at 2.65 Å and 6 Mn at 3.06 Å", "Zn": "4 Mn at 2.65 Å, 4 Ir at 2.65 Å and 6 Ti at 3.06 Å"}, "lowest_mixture_of_other_formulas": [{"formula": "TiIrZn", "space_group": "P-3m1", "share_of_atoms": 0.5, "formation_energy_eV_per_atom": -0.708, "structure_is_from": "OQMD"}, {"formula": "MnZn", "space_group": "Pm-3m", "share_of_atoms": 0.167, "formation_energy_eV_per_atom": -0.111, "structure_is_from": "the Materials Project"}, {"formula": "Ti2MnIr", "space_group": "Fm-3m", "share_of_atoms": 0.167, "formation_energy_eV_per_atom": -0.682, "structure_is_from": "the Materials Project"}, {"formula": "Mn3Ir", "space_group": "Pm-3m", "share_of_atoms": 0.167, "formation_energy_eV_per_atom": -0.363, "structure_is_by_analogy": true}], "energy_above_that_mixture_meV_per_atom": 29}, "notes_on_the_results": {"notes": ["The formation energy is relative to ω-Ti (lower in r²SCAN than its usual form), antiferromagnetic δ-Mn (lower in r²SCAN than its usual form), fcc Ir and hcp Zn."]}, "run_times": {"relaxation_and_ground_state": ["The learned potential PET-OMat, first guess at the structure, which DFT may not use (4 atoms): 9 s on 4 vCPUs (AMD EPYC).", "r²SCAN single point, 2 runs (4 atoms, spin-polarised): 9 s (8×8×8 k-mesh, light settings) and 12 s (6×6×6 k-mesh) on 4 vCPUs (Intel Xeon).", "r²SCAN relaxation (4 atoms, 9×9×9 k-mesh, spin-polarised, 5 steps): 14 s on 4 vCPUs (Intel Xeon).", "r²SCAN relaxation, 4 runs (spin-polarised): from 9 s (4 atoms, 15×15×15 k-mesh, 5 steps) to 26 s (16 atoms, 200 k-points, 6 steps) on 16 vCPUs, summing to 68 s.", "r²SCAN single point, 5 runs (spin-polarised, light settings): from 7 s (4 atoms, 8×8×8 k-mesh) to 33 s (16 atoms, 128 k-points) on 4 vCPUs (Intel Xeon), summing to 1.7 min.", "r²SCAN single point, 3 runs (spin-polarised): from 8 s (8 atoms, 864 k-points) to 36 s (16 atoms, 432 k-points) on 16 vCPUs, summing to 56 s.", "r²SCAN single point with band energies, 3 runs (4 atoms, 15×15×15 k-mesh, spin-polarised): from 20 s (bands at 29 k-points) to 27 s (bands at 132 k-points) on 4 vCPUs (Intel Xeon), summing to 69 s.", "r²SCAN single point with density of states (4 atoms, 13×13×13 k-mesh, spin-polarised): 16 s on 4 vCPUs (Intel Xeon).", "r²SCAN+SOC single point with density of states (4 atoms, 13×13×13 k-mesh): 16 s on 16 vCPUs (AMD EPYC).", "Together these used 53 vCPU-minutes."]}}